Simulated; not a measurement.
{"formula": "SrIrSb", "space_group": "C2/m", "property": "Bader charges", "method": {"name": "r²SCAN+rVV10, with Bader's analysis of the density", "program": "our DFT code", "known_error": "In our tests on over 100 crystals, our DFT code's and VASP's mean charges of an element differed by 0.01 e in the median, and by about 0.3 e at most, in perchlorates, where our DFT code's match a calculation with all the electrons."}, "notes": ["A Bader charge is not an oxidation state: in a salt it's usually smaller, and in an alloy it also counts how the atoms share the space.", "Our own script averages the atoms' charges, and gives any maximum of the density on a bond between two like atoms of a non-metal or metalloid to those atoms.", "Electrons between the atoms, as in an electride, count as an atom's unless the density has a maximum there.", "The values leave out spin–orbit coupling."], "structure": {"cell": {"a": 11.98, "b": 4.543, "c": 5.948, "beta": 105.14}, "sites": [["Sr", "4i", 0.1215, 0, 0.3067], ["Ir", "4i", 0.2055, 0, 0.8609], ["Sb", "4i", 0.3969, 0, 0.2176]], "relaxed_in": "r²SCAN+rVV10", "starting_structure": "a calculated one from the Alexandria database"}, "values": {"mean_charges_e": {"Sr": 1.41, "Ir": -1.15, "Sb": -0.26}, "mean_basin_volumes_Å3": {"Sr": 19.7, "Ir": 27.1, "Sb": 31.3}}, "ground_state": {"method": "r²SCAN+rVV10", "program": "our DFT code", "energy_above_hull_meV_per_atom": 107, "magnetic_order": "none"}, "run_times": {"this_property": ["Our DFT code, r²SCAN+rVV10 single point with Bader charges (6 atoms, 675 k-points): 13 s on 16 vCPUs (AMD EPYC)."]}}